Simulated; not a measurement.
{"reaction": "[Pd(C₂H₇NO)(H₂O)₂]²⁺ + C₂H₇NO ⇌ [Pd(C₂H₇NO)₂]²⁺ + 2 H₂O", "what": "Binding of C₂H₇NO, to give Pd(II) with 2 × ethanolamine, at a net charge of +2", "ligand": {"name": "ethanolamine", "as_a_neutral_molecule": "C₂H₇NO", "SMILES_without_its_movable_protons,_and_with_its_donors_numbered": "[NH2:1]CC[O-:2]"}, "about": "An equilibrium in water at 25 °C and infinite dilution, of the sort that decides what wet etches, cleans and polishes dissolve and keep in solution. A complex here has one central atom, and is given in its lowest form found, with whatever number of bound waters that has. Ions and ligands are crossed to fill series, so many of these species would really precipitate, polymerise or react further, or form too slowly to be seen, and none of that is considered.", "series": ["Binding of C₂H₇NO, to give M(II) with 2 × ethanolamine, at a net charge of +2", "Binding of L, with a charge of 0, to give Pd(II) with 2 × L, at a net charge of +2", "Binding of C₂H₇NO, to give Pd(II) with n × ethanolamine, at a net charge of +2"], "method": {"solvent": "There are two models of the water, both inside a continuum. The fuller one gives each solute 12 explicit outer waters, beyond any that are bound to its centre. The other has no outer waters. The continuum has no hydrogen bonds, and hydrates small or highly charged ions too weakly, so without outer waters a reaction that neutralises charge is often too favourable by many powers of ten.", "structures": "The learned potential OrbMol-v2, with a cheap continuum and corrections from DFT, searched the number of bound waters, the donors, the protons' places, the shape and the conformation. The lowest forms were then relaxed in B3LYP-D4 by PySCF, in C-PCM water with SMD's radii, with def2-SVP on H to F, def2-TZVP on heavier atoms (less the main groups' f functions), and diffuse functions on N, chalcogens and halogens. They were ranked by their free energy in ωB97M-V, the main method, less 8 kJ/mol for each bound water, which is our estimate of its gain from outer waters. The lowest was given outer waters, as were any close second and any likely form with one or two more bound waters, which may last only among outer ones. The lowest of those was then taken, by that method and the potential's vibrations, or by DFT's own where those were in doubt. It's used in every method. The model with no outer waters uses the form from which that cluster was begun, which needn't be its own lowest. Except under its clusters, a species is described below as it is with no outer waters.", "outer_waters": "The learned potential searched about 250 arrangements of the outer waters on that form, and B3LYP-D4 relaxed the whole of the likeliest cluster in which the solute keeps its protons and ligands. Its vibrations are from one-sided differences of DFT's forces, less the potential's estimate of their anharmonic error. A solute X has the chemical potential of X(H₂O)₁₂, less that of (H₂O)₁₂ at a twelfth of the liquid's concentration. One minimum so stands for the liquid's many arrangements. Bound waters may come off as it relaxes, which leaves more than 12 outer ones, and those further ones are subtracted at water's own chemical potential. The solute's conformation isn't searched again among the waters, so it may keep an inner hydrogen bond that they would really open. A free ligand, or an ion with only water's ligands, usually has the mean of two or three independent searches. Any CCSD(T) value with outer waters is ωB97M-V's, plus what CCSD(T) changes in the reaction without them, in which each proton is for this counted as H₃O⁺ less H₂O. There is none if a species has another form among the waters.", "free_energies": "All methods share the terms for nuclear motion: a rigid rotor with B3LYP-D4's unscaled harmonic vibrations, from differences of its forces, with Grimme's free-rotor entropy for modes under about 100 cm⁻¹. Small imaginary wavenumbers, which waters' nearly free turns often give, count as real. The terms include the spin's multiplicity and the symmetry number, which for a complex and its clusters is that of its donors on the nearest ideal polyhedron, halved if it's chiral and its ligand isn't. A linear complex has the whole molecule's, if that is larger. Other forms, conformers and orbital degeneracy aren't counted. Solutes are at 1 mol/L, and water is the pure liquid.", "energies": "Final energies are single points by PySCF, in the def2-TZVPD basis with density fitting, in SMD's continuum of water at 25 °C, with SMD18's radii for Br and I and at least 2 Å for each metal. Elements past Kr have def2's scalar-relativistic core potentials, and there is no other relativity, no spin–orbit coupling and no counterpoise correction. The second continuum is C-PCM, with 1.2 times the van der Waals radii (1.32 Å for H, and at least 2.4 Å for metals) and no surface tensions. The values in a vacuum are on the same structures. There most ions with two or more negative charges don't bind their last electrons, which only the basis holds in. CCSD(T) is a composite estimate of its basis limit in a vacuum, with ωB97M-V's solvation energy added: Hartree–Fock in quadruple zeta, MP2's correlation extrapolated from triple and quadruple zeta (both by PySCF), and Psi4's DLPNO-CCSD(T) less its local MP2 in triple zeta, with its normal cut-offs, but for a tight one on pairs and looser ones on triples. The bases are jun-cc-pV(n+d)Z for H, B to F and Al to Cl, cc-pwCVnZ for the d block, and aug-cc-pwCVnZ less its highest diffuse shell for the heavier p block, with core potentials from Cu on. The d block's outer cores and the heavier p block's d shells are correlated, and other cores are frozen. On 14 small reactions of ours, the local approximation was 0.014 eV (0.6% of their mean size) from canonical CCSD(T) on average, and at most 0.04 eV (3%), and bound every complex a little too weakly.", "water": "With outer waters, a water molecule's chemical potential is the step from (H₂O)₁₂ to (H₂O)₁₃, by the means of about 16 searches of each. Without them, it's that of one molecule in the continuum, at 55.34 mol/L.", "properties": "Charges, spins and Wiberg's bond orders are of ωB97M-V's orbitals in SMD, in intrinsic atomic orbitals that are built on the free atoms' Hartree–Fock orbitals. The frontier levels are that calculation's too, where the lowest empty one is often a diffuse state, and the dipole is about the centre of mass.", "tests": "Of 464 species that were searched again with twice the starts, 13 came out over 14 kJ/mol lower with outer waters, which is 2.5 powers of ten in a constant, and 13 as much higher. The largest fall was 25 kJ/mol. Of 925 searches of outer waters on ions that had several, 1 ended over 25 kJ/mol above their middle one, or the lower of two. Such a stray is left out, but wouldn't be noticed in a complex with a ligand, which nearly always has only one. In 189 reactions with no outer waters, ωB97M-V/def2-QZVPPD was 2.9 kJ/mol from the main method on average (4.2% of their free energies' mean size). In 189 reactions with no outer waters, ωB97M-V by Psi4 was 0.9 kJ/mol from the main method on average (1.3% of their free energies' mean size).", "runs": "The runs below include those on rival forms, whose warnings needn't apply to the forms that are used."}, "results": [{"model": "with 12 outer waters", "equation": "[Pd(C₂H₇NO)(H₂O)₂]²⁺ + C₂H₇NO ⇌ [Pd(C₂H₇NO)₂]²⁺ + 2 H₂O", "known_error": "Against 553 binding constants that were measured, or follow from measured constants, ωB97M-V's values with 12 outer waters were 2.5 powers of ten off on average (50% of their mean size), with a mean error of +1.8. The other methods' average misses were: PBE0-D3(BJ) 3.3, r²SCAN-D4 2.9, CCSD(T) 2.5 (on 131). Between like-charged cases that differ only in the ion or the ligand, the 2741 changes were off by 67% of their measured mean size, and 92% of the 1754 of a power of ten or more had the right sign. Within one oxidation state, the 2708 changes were off by 67% of their measured mean size, and 92% of the 1736 of a power of ten or more had the right sign. The check of ωB97M-V, whose marks were 2 powers of ten, 50% and 85%, was missed. For the 172 with a ligand that we class, like this one, as binding by two donors, the mean error was +2.3, with a standard deviation of 1.8. For the 78 with this case's charges, the mean error was +2.4, with a standard deviation of 1.8. For the 11 with this ion, the mean error was +0.3, with a standard deviation of 1.9. Too few have this ligand to give an error for those.", "scatter": "Independent searches of one solute's outer waters scatter by about 6 kJ/mol, which here is a standard deviation of about 1.5 in the value.", "log₁₀ K of binding": {"ωB97M-V": 11.2, "PBE0-D3(BJ)": 11.7, "r²SCAN-D4": 10.4, "CCSD(T)": 13.0}, "agreement": "The 4 methods agree in sign, and span 2.6, or 23% of ωB97M-V's value. They share the structures and the model of the water, whose errors aren't in that spread."}, {"model": "with no outer waters", "equation": "[Pd(C₂H₇NO)(H₂O)₂]²⁺ + C₂H₇NO ⇌ [Pd(C₂H₇NO)₂]²⁺ + 2 H₂O", "known_error": "Against 553 binding constants that were measured, or follow from measured constants, ωB97M-V's values with no outer waters were 9.3 powers of ten off on average (185% of their mean size), with a mean error of +9.3. The other methods' average misses were: PBE0-D3(BJ) 10.0, r²SCAN-D4 10.1, LC-ωPBE-D3(BJ) 10.4, CCSD(T) 9.1 (on 188). Between like-charged cases that differ only in the ion or the ligand, the 2741 changes were off by 121% of their measured mean size, and 93% of the 1754 of a power of ten or more had the right sign. Within one oxidation state, the 2708 changes were off by 120% of their measured mean size, and 93% of the 1736 of a power of ten or more had the right sign. The check of ωB97M-V, whose marks were 2 powers of ten, 50% and 85%, was missed. For the 172 with a ligand that we class, like this one, as binding by two donors, the mean error was +9.8, with a standard deviation of 4.6. For the 78 with this case's charges, the mean error was +4.3, with a standard deviation of 3.5. For the 11 with this ion, the mean error was +6.0, with a standard deviation of 3.2. Too few have this ligand to give an error for those.", "log₁₀ K of binding": {"ωB97M-V": 14.6, "PBE0-D3(BJ)": 15.8, "r²SCAN-D4": 15.6, "LC-ωPBE-D3(BJ)": 16.1, "CCSD(T)": 16.5}, "agreement": "The 5 methods agree in sign, and span 1.9, or 13% of ωB97M-V's value. They share the structures and the model of the water, whose errors aren't in that spread.", "in_another_continuum": {"ωB97M-V in C-PCM": 17.1}}], "free_energy's_parts_kJ_per_mol": {"ωB97M-V energy in a vacuum": -127.1, "ωB97M-V SMD solvation": 44.7, "B3LYP-D4 nuclear motion, with spin and symmetry": -1.2, "total with no outer waters": -83.6, "ωB97M-V change to the model with outer waters": 19.8, "total with 12 outer waters": -63.8}, "species": [{"species": "[Pd(C₂H₇NO)(H₂O)₂]²⁺", "spin": "singlet", "spins_tried": ["singlet"], "coordination_number": 4, "shape": "square planar", "opposite_each_other": ["H₂O and alcohol OH of C₂H₇NO", "H₂O and amine N of C₂H₇NO"], "bonds_to_the_centre": [{"donor": "amine N of C₂H₇NO", "B3LYP-D4_lengths_Å": [2.014], "ωB97M-V_bond_orders": [0.51]}, {"donor": "alcohol OH of C₂H₇NO", "B3LYP-D4_lengths_Å": [2.047], "ωB97M-V_bond_orders": [0.32]}, {"donor": "H₂O", "B3LYP-D4_lengths_Å": [2.057, 2.088], "ωB97M-V_bond_orders": [0.3, 0.25]}], "ωB97M-V_charges_e": {"Pd": 1.0, "C₂H₇NO": 0.61, "H₂O, on average": 0.19}, "the_ligands'_movable_protons_are_on": {"alcohol O, bound to the centre": 1}, "most_positive_proton": {"on": "O", "ωB97M-V_charge_e": 0.453, "B3LYP-D4_bond_length_Å": 0.975}, "ωB97M-V_levels_eV": {"highest filled": -10.65, "lowest empty": -0.719}, "ωB97M-V_dipole_D": 4.0, "ωB97M-V_SMD_solvation_energy_kJ_per_mol": -891.0, "CCSD_T1_diagnostic": 0.0161, "B3LYP-D4_zero_point_energy_kJ_per_mol": 404.3, "symmetry_number": 1, "searched": {"relaxations by the learned potential": 352, "constitutions ranked by DFT": 22, "forms that DFT began to relax": 9}, "other_forms": [{"form": "[Pd(C₂H₇NO)(H₂O)₃]²⁺", "spin": "singlet", "shape": "square planar", "donors": {"amine N of C₂H₇NO": 1, "H₂O": 3}, "the_ligands'_movable_protons_are_on": {"alcohol O": 1}, "free_energy_above_it_with_no_outer_waters_kJ_per_mol": {"ωB97M-V": 11.4, "PBE0-D3(BJ)": 6.2, "r²SCAN-D4": 5.1, "LC-ωPBE-D3(BJ)": 13.2}}], "forms_compared_with_outer_waters": {"about": "Each is from its own search, and as DFT left it. Their free energies are by ωB97M-V and the learned potential's vibrations, and are unsure by about 10 kJ/mol. ", "forms": [{"form": "[Pd(C₂H₇NO)(H₂O)₂]²⁺", "spin": "singlet", "shape": "square planar", "donors": {"amine N of C₂H₇NO": 1, "alcohol OH of C₂H₇NO": 1, "H₂O": 2}, "the_ligands'_movable_protons_are_on": {"alcohol O, bound to the centre": 1}, "free_energy_kJ_per_mol": 0}, {"form": "[Pd(C₂H₇NO)(H₂O)₃]²⁺", "spin": "singlet", "shape": "square planar", "donors": {"amine N of C₂H₇NO": 1, "H₂O": 3}, "the_ligands'_movable_protons_are_on": {"alcohol O": 1}, "free_energy_kJ_per_mol": 3}]}, "its_clusters_with_outer_waters": [{"hydrogen_bonds_given_to_the_outer_waters": 7, "hydrogen_bonds_taken_from_them": 2, "ωB97M-V_charge_on_them_e": 0.49, "B3LYP-D4_bonds_to_the_centre_Å": {"amine N of C₂H₇NO": [2.012], "alcohol OH of C₂H₇NO": [2.05], "H₂O": [2.054, 2.089]}, "ωB97M-V_chemical_potential_less_that_with_no_outer_waters_kJ_per_mol": -32.2}]}, {"species": "C₂H₇NO", "spin": "singlet", "the_ligands'_movable_protons_are_on": {"alcohol O": 1}, "most_positive_proton": {"on": "O", "ωB97M-V_charge_e": 0.397, "B3LYP-D4_bond_length_Å": 0.97}, "ωB97M-V_most_negative_donor's_charge_e": -0.72, "ωB97M-V_levels_eV": {"highest filled": -9.259, "lowest empty": 1.244}, "ωB97M-V_dipole_D": 1.69, "ωB97M-V_SMD_solvation_energy_kJ_per_mol": -39.8, "CCSD_T1_diagnostic": 0.0097, "B3LYP-D4_zero_point_energy_kJ_per_mol": 255.5, "symmetry_number": 1, "searched": {"relaxations by the learned potential": 132, "constitutions ranked by DFT": 2, "forms that DFT began to relax": 4}, "its_clusters_with_outer_waters": [{"hydrogen_bonds_given_to_the_outer_waters": 1, "hydrogen_bonds_taken_from_them": 3, "ωB97M-V_charge_on_them_e": -0.17, "ωB97M-V_chemical_potential_less_that_with_no_outer_waters_kJ_per_mol": 5.1}, {"hydrogen_bonds_given_to_the_outer_waters": 2, "hydrogen_bonds_taken_from_them": 3, "ωB97M-V_charge_on_them_e": -0.16, "ωB97M-V_chemical_potential_less_that_with_no_outer_waters_kJ_per_mol": 7.3}, {"hydrogen_bonds_given_to_the_outer_waters": 1, "hydrogen_bonds_taken_from_them": 2, "ωB97M-V_charge_on_them_e": -0.12, "ωB97M-V_chemical_potential_less_that_with_no_outer_waters_kJ_per_mol": 11.8}]}, {"species": "[Pd(C₂H₇NO)₂]²⁺", "spin": "singlet", "spins_tried": ["singlet"], "coordination_number": 4, "shape": "square planar", "opposite_each_other": ["alcohol OH of C₂H₇NO and amine N of C₂H₇NO", "alcohol OH of C₂H₇NO and amine N of C₂H₇NO"], "bonds_to_the_centre": [{"donor": "amine N of C₂H₇NO", "B3LYP-D4_lengths_Å": [2.026, 2.026], "ωB97M-V_bond_orders": [0.47, 0.47]}, {"donor": "alcohol OH of C₂H₇NO", "B3LYP-D4_lengths_Å": [2.089, 2.09], "ωB97M-V_bond_orders": [0.25, 0.25]}], "ωB97M-V_charges_e": {"Pd": 0.91, "C₂H₇NO, on average": 0.54}, "the_ligands'_movable_protons_are_on": {"alcohol O, bound to the centre": 2}, "most_positive_proton": {"on": "O", "ωB97M-V_charge_e": 0.443, "B3LYP-D4_bond_length_Å": 0.974}, "ωB97M-V_levels_eV": {"highest filled": -10.34, "lowest empty": -0.263}, "ωB97M-V_dipole_D": 4.57, "ωB97M-V_SMD_solvation_energy_kJ_per_mol": -824.6, "CCSD_T1_diagnostic": 0.0157, "B3LYP-D4_zero_point_energy_kJ_per_mol": 539.9, "symmetry_number": 2, "searched": {"relaxations by the learned potential": 220, "constitutions ranked by DFT": 18, "forms that DFT began to relax": 9}, "other_forms": [{"form": "[Pd(C₂H₇NO)₂(H₂O)]²⁺", "spin": "singlet", "shape": "square planar", "donors": {"amine N of C₂H₇NO": 2, "alcohol OH of C₂H₇NO": 1, "H₂O": 1}, "the_ligands'_movable_protons_are_on": {"alcohol O": 1, "alcohol O, bound to the centre": 1}, "free_energy_above_it_with_no_outer_waters_kJ_per_mol": {"ωB97M-V": 12.8, "PBE0-D3(BJ)": 8.5, "r²SCAN-D4": 8.0, "LC-ωPBE-D3(BJ)": 14.0}}, {"form": "[Pd(C₂H₇NO)₂(H₂O)₂]²⁺", "spin": "singlet", "shape": "square planar", "donors": {"amine N of C₂H₇NO": 2, "H₂O": 2}, "the_ligands'_movable_protons_are_on": {"alcohol O": 2}, "free_energy_above_it_with_no_outer_waters_kJ_per_mol": {"ωB97M-V": 20.8, "PBE0-D3(BJ)": 15.0, "r²SCAN-D4": 13.0, "LC-ωPBE-D3(BJ)": 24.0}}], "B3LYP-D4_harmonic_wavenumbers_cm⁻¹": "58 115 127 131 204 235 295 303 341 381 413 475 482 514 552 600 604 731 749 871 881 892 900 990 993 1034 1038 1064 1065 1138 1147 1185 1191 1228 1235 1284 1285 1312 1315 1382 1383 1439 1440 1444 1446 1464 1466 1568 1572 3075 3075 3083 3084 3144 3144 3154 3154 3446 3448 3515 3515 3733 3735", "B3LYP-D4_atoms_Å": "Pd 0.000 0.000 0.000; N 1.417 0.630 -1.305; C 0.752 1.374 -2.412; C -0.487 0.620 -2.828; O -1.263 0.426 -1.609; H 1.906 -0.197 -1.669; H 2.127 1.215 -0.853; H 0.489 2.372 -2.033; H 1.442 1.485 -3.262; H -1.088 1.197 -3.544; H -0.240 -0.365 -3.253; N 1.265 -0.362 1.541; C 0.475 -0.445 2.802; C -0.774 -1.252 2.541; O -1.423 -0.616 1.400; H 1.993 0.356 1.621; H 1.747 -1.250 1.357; H 0.217 0.579 3.104; H 1.077 -0.911 3.596; H -0.536 -2.294 2.280; H -1.458 -1.225 3.400; H -1.990 -0.203 -1.757; H -2.148 -1.168 1.059", "forms_compared_with_outer_waters": {"about": "Each is from its own search, and as DFT left it. Their free energies are by ωB97M-V and the learned potential's vibrations, and are unsure by about 10 kJ/mol. ", "forms": [{"form": "[Pd(C₂H₇NO)₂]²⁺", "spin": "singlet", "shape": "square planar", "donors": {"amine N of C₂H₇NO": 2, "alcohol OH of C₂H₇NO": 2}, "the_ligands'_movable_protons_are_on": {"alcohol O, bound to the centre": 2}, "free_energy_kJ_per_mol": 0}, {"form": "[Pd(C₂H₇NO)₂(H₂O)₂]²⁺", "spin": "singlet", "shape": "square planar", "donors": {"amine N of C₂H₇NO": 2, "H₂O": 2}, "the_ligands'_movable_protons_are_on": {"alcohol O": 2}, "free_energy_kJ_per_mol": 0}]}, "its_clusters_with_outer_waters": [{"hydrogen_bonds_given_to_the_outer_waters": 6, "hydrogen_bonds_taken_from_them": 1, "ωB97M-V_charge_on_them_e": 0.38, "B3LYP-D4_bonds_to_the_centre_Å": {"amine N of C₂H₇NO": [2.018, 2.019], "alcohol OH of C₂H₇NO": [2.084, 2.099]}, "ωB97M-V_chemical_potential_less_that_with_no_outer_waters_kJ_per_mol": -22.4}], "the_first_cluster's_B3LYP-D4_atoms_Å": "Pd 0.000 0.000 0.000; N 1.443 0.336 -1.371; C 0.837 1.130 -2.466; C -0.467 0.474 -2.869; O -1.253 0.277 -1.661; H 1.770 -0.576 -1.732; H 2.247 0.815 -0.933; H 0.659 2.150 -2.097; H 1.520 1.184 -3.329; H -1.035 1.105 -3.566; H -0.289 -0.510 -3.327; N 1.255 -0.316 1.549; C 0.521 -0.091 2.818; C -0.839 -0.746 2.703; O -1.439 -0.237 1.489; H 2.098 0.274 1.464; H 1.538 -1.311 1.467; H 0.414 0.992 2.970; H 1.082 -0.513 3.666; H -0.745 -1.841 2.629; H -1.480 -0.492 3.559; H -1.800 -0.583 -1.742; H -2.277 -0.740 1.248; O -3.643 -1.430 0.739; H -4.277 -0.680 0.554; H -4.090 -2.034 1.352; O -0.155 -3.409 -1.136; H -0.343 -4.340 -1.325; H -1.000 -2.926 -1.318; O -2.448 -1.982 -1.631; H -3.051 -2.258 -2.366; H -2.989 -1.920 -0.807; O 5.434 -0.710 0.065; H 4.926 -1.531 -0.149; H 5.941 -0.928 0.861; O 1.638 -3.173 1.080; H 0.958 -3.246 0.377; H 2.488 -3.172 0.590; O 3.925 -2.925 -0.545; H 4.426 -3.726 -0.763; H 3.325 -2.763 -1.318; O -5.105 0.721 0.150; H -4.403 1.303 -0.239; H -5.744 0.578 -0.565; O 3.504 1.216 0.489; H 4.242 0.574 0.368; H 3.922 2.082 0.689; O 2.027 -2.356 -2.383; H 2.064 -2.574 -3.326; H 1.204 -2.780 -2.032; O -3.039 2.234 -0.804; H -3.269 2.817 -1.543; H -2.385 1.598 -1.172; O 4.680 3.688 1.070; H 4.549 4.347 0.370; H 4.304 4.102 1.864; O -4.089 -2.759 -3.663; H -4.282 -2.045 -4.291; H -3.696 -3.461 -4.206"}], "run_times": ["a search by a learned potential (OrbMol-v2, with a cheap continuum), with single points and forces by B3LYP-D4 in C-PCM water in PySCF, 2 runs (24 atoms): 325 to 446 s each on 8 vCPUs (AMD EPYC).", "relaxation of the likeliest forms by B3LYP-D4 in C-PCM water, in PySCF, 2 runs (24 to 29 atoms): 373 to 633 s each on 8 vCPUs (AMD EPYC, Intel Xeon).", "a search by a learned potential (OrbMol-v2, with a cheap continuum), with single points by B3LYP-D4 in C-PCM water in PySCF, 2 runs (3 to 11 atoms): 18 to 53 s each on 8 vCPUs (AMD EPYC).", "relaxation of the likeliest forms by B3LYP-D4 in C-PCM water, in PySCF, 2 runs (3 to 11 atoms): 17 to 141 s each on 4 vCPUs (AMD EPYC, Intel Xeon).", "vibrations by B3LYP-D4 in C-PCM water, in PySCF, 2 runs (3 to 11 atoms): 5 to 93 s each on 4 vCPUs (AMD EPYC).", "def2-TZVPD single points in PySCF, in four functionals in SMD water, and in ωB97M-V also in C-PCM and a vacuum, 12 runs (3 to 29 atoms): 11 to 1,034 s each on 4 vCPUs (AMD EPYC, Intel Xeon).", "vibrations by B3LYP-D4 in C-PCM water, in PySCF, 5 runs (18 to 29 atoms): 251 to 1,014 s each on 16 vCPUs (AMD EPYC).", "a search of outer waters by a learned potential (OrbMol-v2, with a cheap continuum), 7 runs (47 to 65 atoms): 714 to 1,289 s each on 32 vCPUs (AMD EPYC).", "relaxation with outer waters by B3LYP-D4 in C-PCM water, in PySCF, 7 runs (47 to 65 atoms): 538 to 1,133 s each on 16 vCPUs (AMD EPYC, Intel Xeon).", "def2-TZVPD single points in PySCF, in three functionals in SMD water, 5 runs (47 to 57 atoms): 525 to 1,633 s each on 16 vCPUs (AMD EPYC, Intel Xeon).", "vibrations with outer waters by B3LYP-D4 in C-PCM water, in PySCF, 8 runs (47 to 59 atoms): 1,372 to 2,511 s each on 32 vCPUs (AMD EPYC).", "a search by a learned potential (OrbMol-v2, with a cheap continuum), with single points and forces by B3LYP-D4 in C-PCM water in PySCF (32 atoms): 469 s on 16 vCPUs (AMD EPYC).", "def2-TZVPD single points in PySCF, in three functionals in SMD water, 2 runs (59 to 65 atoms): 1,047 to 1,164 s each on 32 vCPUs (AMD EPYC, Intel Xeon)."]}